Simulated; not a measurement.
{"subject": "Diffusion of one Mo adatom on two layers of pseudomorphic Ag on W(110)", "series": ["Adatoms on two layers of pseudomorphic Ag on W(110), in which the adatom changes", "Mo adatoms on W(110), with a pseudomorphic cap beneath them, in which the cap changes"], "substrate": "The cell has Ag₃₂W₄₈ and one adatom, in 10.95 × 10.95 Å at 109°, and is 24.4 Å high. It was cut from the bcc crystal (a = 3.162 Å in r²SCAN+rVV10), with close-packed rows along x, and its lowest 32 atoms are held. The added element's arrangement is a chosen model, begun on the sites that continue the metal's own stacking, and wasn't compared with others, such as mixed, clustered or misfitted ones. The clean slab was relaxed in each semilocal method, also from one random shake, after which it distorted by up to 0.55 Å in r²SCAN+rVV10 (which lowers the cell by 0.06 eV). Each method keeps its own lowest structure, and the others' began from r²SCAN+rVV10's. The lowest site's slab was also relaxed without its adatom. That found nothing lower in r²SCAN+rVV10, PBEsol and RPBE. No other reconstruction was tried, whatever the real face does.", "method": {"r²SCAN+rVV10": "Plane-wave PAW in the DFT code, with a cutoff of 450 eV (the middle of a smooth one), 3 × 3 k-points centred on Γ, Gaussian smearing of 0.15 eV extrapolated to zero, and a dipole correction. Spin is collinear, with a free moment. Each site and saddle is converged to 0.03 eV/Å on DFT's own forces, and each saddle's DFT curvature along its path is negative or nearly zero, unless a doubt says otherwise. Forces had an SCF tolerance of 1e-6 eV an atom, which is looser than the default. Each energy had the default, and the program's search for lower electronic states.", "PBEsol": "Converged in the same way at its own lattice constant (-0.2%), with a cutoff of 420 eV. Its points began at r²SCAN+rVV10's, and it had no search of its own for other sites or paths.", "RPBE": "Converged in the same way at its own lattice constant (+1.1%), with a cutoff of 420 eV. It had a search of its own, from r²SCAN+rVV10's paths.", "search": "The learned potential PET-MAD-S v1.6.0 and then PET-OMat-S v1.0.0, corrected to this case's 51 r²SCAN+rVV10 points, proposed the structures. From 9 unlike places it found 2 sites and traced 8 paths between sites, and 3 exchanges with one surface atom, of which DFT followed the lowest if it came within about 0.6 eV of the hops. Every energy here is DFT's, but which sites a saddle joins, and the stability of each point in other directions, rest on that corrected potential.", "left_out": "The energies have no zero-point or thermal part, and no spin–orbit coupling. The cell is neutral, and the surface has no defects but those named."}, "known_errors": ["No measurement on a strained, capped, alloyed or partly covered metal was compared. Against 87 measured barriers on flat faces, mostly of metals, r²SCAN+rVV10's median error is 26% (0.08 eV), more often too high than too low, which misses our mark of 20%. Between cases that share an adatom or a substrate and differ by over 0.1 eV, it has the right order in 169 of 186 pairs, with a mean error of 47% of the mean difference. The measurements have errors too, and those of different laboratories sometimes differ severalfold. On the 67 that all three have, the median errors are 25% in r²SCAN+rVV10, 26% in PBEsol and 19% in RPBE.", "Against 26 measured adsorption energies of metal atoms, nearly all on metals, r²SCAN+rVV10's median error is 26% (0.53 eV; always guessing the measured median gives 15%), and it binds too strongly in 21. That misses our mark of 10%.", "A harder search from other starts, begun on another potential, was made for 24 random cases of this sort. It changed none of 31 barriers by over 0.03 eV, and 2 more had a value in only one of the searches. Rearranged structures are only met by chance, and it met one over 0.1 eV below the usual search's lowest in 1 of those cases. In one its lowest site was 1.6 eV (20%) higher.", "In 15 random cases on flat metals, two more layers with a finer k-mesh and more vacuum changed barriers by a mean of 0.01 eV (2% of their mean size) and at most 0.03 eV, and adsorption energies by a mean of 0.04 eV (1% or less of their mean size) and at most 0.14 eV. In 1 case the larger cell gave no barrier. In one more the two cells' lowest sites were unlike structures, 2.8 eV apart.", "In 11 random cases on flat metals, a wider cell changed barriers by a mean of 0.01 eV (3% of their mean size) and at most 0.07 eV, and adsorption energies by a mean of 0.04 eV (1% of their mean size) and at most 0.11 eV. In one more the two cells' lowest sites were unlike structures, 1.1 eV apart."], "meanings": "An adsorption energy is from the clean slab and the free atom, and is negative where the atom binds. A barrier for hopping is the highest saddle on the lowest route that was found from the adatom's lowest site to a copy of it, less that site's energy. A structure counts as rearranged, and not as a site, if an atom of the slab has left its place, or if the adatom lies over 2 Å below where it would touch the slab from above (by covalent radii). In an exchange the adatom takes a surface atom's place, and that atom becomes the adatom. Its barrier also counts from the lowest site.", "doubts": ["Some of these results are doubtful; see the notes after them."], "energies_eV": {"barrier for hopping, in the easiest direction": {"RPBE": 0.23}, "barrier for exchange with a surface atom": {"r²SCAN+rVV10": 0.842, "PBEsol": 0.857, "RPBE": 0.445}, "adsorption energy": {"r²SCAN+rVV10": -2.061, "PBEsol": -2.4, "RPBE": -1.611}}, "not_found": ["The barrier for hopping in the easiest direction isn't given in r²SCAN+rVV10 and PBEsol, as a structure that it uses has a whole endless row of the surface slid along, which only so small a cell allows."], "agreement_between_methods": ["The adsorption energy spans 0.789 eV among these 3 methods, or 39% of their mean size.", "They agree on the sign of each energy that more than one of them gives."], "rates_per_second": {"about": "At 25, 100, 250 and 400 °C, for crossing one copy of that saddle from the site that its barrier counts from, by transition-state theory with no tunnelling or recrossing. Every method takes r²SCAN+rVV10's prefactors, which treat the adatom alone, on a held slab, as a quantum harmonic oscillator. The prefactors haven't been checked against measurements, and an error of 0.1 eV in a barrier changes a rate 49-fold at 25 °C and 5.6-fold at 400 °C.", "hopping, in the easiest direction": {"prefactor": "2.0e12, 2.0e12, 2.0e12, 2.0e12 (from vibrations of 1.9, 2.2 and 3.5 THz at the site, and 1.9 and 3.7 THz across the saddle)", "RPBE": "2.7e8, 1.6e9, 1.2e10, 3.9e10"}, "exchange with a surface atom": {"prefactor": "2.0e12, 2.0e12, 2.0e12, 2.0e12 (assumed to be that for hopping in the easiest direction, so these rates may be tenfold off or more)", "r²SCAN+rVV10": "1.2e-2, 8.7e0, 1.6e4, 1.0e6", "PBEsol": "6.7e-3, 5.5e0, 1.1e4, 7.8e5", "RPBE": "6.2e4, 2.0e6, 1.1e8, 9.5e8", "fastest_over_slowest": "9.2e6, 3.7e5, 9.3e3, 1.2e3"}}, "routes_in_r²SCAN+rVV10": {"barrier for exchange with a surface atom": "On the corrected potential the Ag atom that is pushed out ends 3.2 Å from where the adatom was, along [001]."}, "sites_and_saddles_in_r²SCAN+rVV10": {"lowest site": {"place": "a long bridge (the lattice's own site)", "nearest_neighbours_A": "1 Ag at 2.83, 1 Ag at 2.84, 1 Ag at 2.91, 1 Ag at 2.92", "height_over_the_clean_slab's_outermost_atom_A": 2.14, "most_displaced_atom_of_the_slab": "Ag, by 0.37 Å", "adatom's_Bader_charge_e": 0.37, "adatom's_Hirshfeld_moment_muB": 4.55, "cell's_moment_muB": 4.96, "change_in_the_work_function_eV": -0.32, "atoms_around_the_adatom_A": "Mo 0.00 0.00 0.00; Ag -1.23 -1.31 -2.18; Ag 1.21 1.49 -2.08; Ag 1.53 -1.25 -2.13; Ag -1.54 1.43 -2.03; Ag -0.09 -3.82 -2.11"}, "saddle of the hop, whose barrier isn't given": {"energy_over_the_lowest_site_eV": 0.219, "place": "a short bridge", "nearest_neighbours_A": "2 Ag at 2.77, 1 Ag at 3.25, 1 Ag at 3.32", "height_over_the_clean_slab's_outermost_atom_A": 2.27, "most_displaced_atom_of_the_slab": "Ag, by 0.20 Å", "adatom's_Bader_charge_e": 0.34, "adatom's_Hirshfeld_moment_muB": 4.7, "cell's_moment_muB": 5.03, "change_in_the_work_function_eV": -0.37, "adatom's_rough_share_of_the_motion_along_the_path": 0.95, "atoms_around_the_adatom_A": "Mo 0.00 0.00 0.00; Ag -1.39 0.10 -2.39; Ag 1.45 -0.04 -2.36; Ag -0.33 -2.41 -2.16; Ag 0.46 2.49 -2.15; Ag -2.27 2.69 -2.25; Ag 2.40 -2.61 -2.22"}, "saddle of the exchange": {"energy_over_the_lowest_site_eV": 0.842, "nearest_neighbours_A": "1 Ag at 2.73, 1 Ag at 2.79, 1 Ag at 2.86, 1 Ag at 2.87", "height_over_the_clean_slab's_outermost_atom_A": 1.99, "most_displaced_atom_of_the_slab": "Ag, by 2.11 Å, with its neighbours 3 Ag at 2.73, 1 Mo at 2.73 Å", "adatom's_Bader_charge_e": 0.41, "adatom's_Hirshfeld_moment_muB": 4.37, "cell's_moment_muB": 4.9, "change_in_the_work_function_eV": -0.14, "adatom's_rough_share_of_the_motion_along_the_path": 0.27, "atoms_around_the_adatom_A": "Mo 0.00 0.00 0.00; Ag -1.55 -2.23 -0.28; Ag 1.04 1.58 -2.05; Ag -1.70 1.21 -1.96; Ag 1.72 -1.11 -2.01; Ag -3.46 -1.22 -1.96"}, "end of the exchange": {"nearest_neighbours_A": "2 Ag at 2.76, 1 Ag at 2.77, 1 Ag at 2.78, 1 Ag at 2.79, 1 Ag at 2.81, 1 Ag at 2.89, 1 Ag at 2.95, 1 Ag at 2.96", "height_over_the_clean_slab's_outermost_atom_A": 0.06, "most_displaced_atom_of_the_slab": "Ag, by 2.62 Å, with its neighbours 1 Ag at 2.73, 1 Mo at 2.76, 1 Ag at 2.83, 1 Ag at 2.85 Å", "place": "in the place of the atom that it pushed out", "adatom's_Bader_charge_e": 0.62, "adatom's_Hirshfeld_moment_muB": 3.14, "cell's_moment_muB": 3.36, "change_in_the_work_function_eV": -0.06, "atoms_around_the_adatom_A": "Mo 0.00 0.00 0.00; Ag 2.76 0.01 0.01; Ag -1.22 -1.48 1.98; Ag -2.77 -0.01 0.10; Ag 0.32 -2.77 -0.01; Ag -1.18 2.52 -0.03; Ag 0.28 1.39 -2.42; Ag 1.32 -1.17 -2.30; Ag 1.55 2.51 -0.06; Ag -1.41 -1.14 -2.34; Ag -2.43 -2.73 -0.12; Ag -2.45 1.40 -2.35; Ag 3.04 -2.71 -0.08; Ag 3.02 1.40 -2.39"}, "other site 1": {"energy_over_the_lowest_site_eV": 0.001, "nearest_neighbours_A": "2 Ag at 2.83, 1 Ag at 2.90, 1 Ag at 2.93", "height_over_the_clean_slab's_outermost_atom_A": 2.15, "most_displaced_atom_of_the_slab": "Ag, by 1.36 Å, with its neighbours 1 Ag at 2.75, 2 Ag at 2.76, 1 Ag at 2.77, 1 Ag at 2.83, 1 Mo at 2.93, 1 Ag at 2.94, 1 Ag at 2.96, 1 Ag at 3.01 Å", "adatom's_Bader_charge_e": 0.37, "adatom's_Hirshfeld_moment_muB": 4.55, "cell's_moment_muB": 4.96, "change_in_the_work_function_eV": -0.32, "atoms_around_the_adatom_A": "Mo 0.00 0.00 0.00; Ag -0.84 -1.60 -2.18; Ag 1.01 1.62 -2.09; Ag -1.69 1.03 -2.13; Ag 1.85 -1.01 -2.04; Ag -3.58 -1.37 -2.12"}}, "in_the_other_searches": {"RPBE": {"lowest site": {"nearest_neighbours_A": "1 Ag at 2.89, 1 Ag at 2.90, 2 Ag at 2.91", "size_of_the_adatom's_moment_muB": 4.42}, "saddle of the easiest hop": {"place": "a short bridge", "nearest_neighbours_A": "2 Ag at 2.81, 1 Ag at 3.21, 1 Ag at 3.32", "size_of_the_adatom's_moment_muB": 4.58}}}, "clean_surface": {"work_function_eV": {"r²SCAN+rVV10": 4.32, "PBEsol": 4.43, "RPBE": 4.14}, "top_layer's_d_band_centre_from_the_Fermi_level_eV": {"r²SCAN+rVV10": {"Ag": -4.45}}}, "free_atom": {"moment_muB": {"r²SCAN+rVV10": 6.0, "PBEsol": 6.0, "RPBE": 6.0}}, "notes_on_the_results": {"doubts": ["r²SCAN+rVV10 converged on a lower minimum than the one given, which the search's last paths don't include, so it may have missed a lower site.", "RPBE converged on a lower minimum than the one given, which the search's last paths don't include, so it may have missed a lower site.", "At the other site 1 an atom far from the adatom has moved by 1.2 Å, so its energy probably depends on the cell's size."]}, "run_times": ["r²SCAN+rVV10 relaxation of a bulk metal in the DFT code (1 atoms): 9 s on 8 vCPUs (AMD EPYC).", "r²SCAN+rVV10 relaxation of a clean slab (80 atoms): 688 s on 16 vCPUs (AMD EPYC).", "search for sites and paths on the learned potential PET-MAD-S v1.6.0 (81 atoms): 1,360 s on 8 vCPUs (Intel Xeon).", "r²SCAN+rVV10 single points that steer the search in the DFT code, 16 runs (81 atoms): 149 to 727 s each on 16 vCPUs (AMD EPYC, Intel Xeon, Intel Xeon 6975P-C).", "search for sites and paths on the learned potential PET-OMat-S v1.0.0, corrected to the DFT points so far, 6 runs (81 atoms): 179 to 796 s each on 16 vCPUs (AMD EPYC, Intel Xeon).", "search for sites and paths on the learned potential PET-OMat-S v1.0.0, corrected to the DFT points so far, 13 runs (81 atoms): 432 to 1,108 s each on 8 vCPUs (AMD EPYC, Intel Xeon).", "r²SCAN+rVV10 points that settle a minimum, and its search for lower states, in the DFT code, 4 runs (81 atoms): 541 to 2,755 s each on 16 vCPUs (AMD EPYC, Intel Xeon, Intel Xeon 6975P-C).", "r²SCAN+rVV10 points that settle a saddle, and its search for lower states, in the DFT code, 3 runs (81 atoms): 682 to 2,124 s each on 16 vCPUs (AMD EPYC, Intel Xeon).", "r²SCAN+rVV10 single point of a clean slab, with the search for lower states, in the DFT code (80 atoms): 602 s on 16 vCPUs (AMD EPYC).", "r²SCAN+rVV10 states of a free atom in the DFT code (1 atoms): 25 s on 8 vCPUs (AMD EPYC).", "r²SCAN+rVV10 single points for the adatom's vibrations in the DFT code, 2 runs (81 atoms): 802 to 1,110 s each on 16 vCPUs (AMD EPYC, Intel Xeon 6975P-C).", "PBEsol relaxation of a bulk metal in the DFT code (1 atoms): 8 s on 8 vCPUs (AMD EPYC).", "PBEsol relaxation of a clean slab, 2 runs (80 atoms): 49 to 289 s each on 16 vCPUs (AMD EPYC).", "PBEsol single point of a clean slab, with the search for lower states, in the DFT code (80 atoms): 658 s on 16 vCPUs (Intel Xeon).", "PBEsol states of a free atom in the DFT code (1 atoms): 10 s on 8 vCPUs (AMD EPYC).", "PBEsol points that settle a minimum, and its search for lower states, in the DFT code, 2 runs (81 atoms): 912 to 2,276 s each on 16 vCPUs (AMD EPYC 9755, Intel Xeon Platinum 8488C).", "PBEsol points that settle a saddle, and its search for lower states, in the DFT code, 2 runs (81 atoms): 597 to 844 s each on 16 vCPUs (Intel Xeon).", "RPBE relaxation of a bulk metal in the DFT code (1 atoms): 7 s on 8 vCPUs (AMD EPYC).", "RPBE relaxation of a clean slab, 2 runs (80 atoms): 112 to 458 s each on 16 vCPUs (AMD EPYC).", "RPBE single point of a clean slab, with the search for lower states, in the DFT code (80 atoms): 1,004 s on 16 vCPUs (Intel Xeon).", "RPBE states of a free atom in the DFT code (1 atoms): 9 s on 8 vCPUs (AMD EPYC).", "RPBE points that settle a minimum, and its search for lower states, in the DFT code, 2 runs (81 atoms): 683 to 1,224 s each on 16 vCPUs (Intel Xeon, Intel Xeon 6975P-C).", "RPBE points that settle a saddle, and its search for lower states, in the DFT code, 2 runs (81 atoms): 314 to 371 s each on 16 vCPUs (AMD EPYC).", "RPBE single points that steer the search in the DFT code, 20 runs (81 atoms): 11 to 28 s each on one H100.", "RPBE points that settle a minimum, and its search for lower states, in the DFT code, 12 runs (81 atoms): 34 to 68 s each on one H100.", "RPBE points that settle a saddle, and its search for lower states, in the DFT code, 3 runs (81 atoms): 43 to 54 s each on one H100.", "r²SCAN+rVV10 relaxation of a clean slab (80 atoms): 16 s on one H100.", "r²SCAN+rVV10 single point of a clean slab, with the search for lower states, in the DFT code (80 atoms): 40 s on one H100.", "PBEsol relaxation of a clean slab (80 atoms): 14 s on one H100.", "PBEsol single point of a clean slab, with the search for lower states, in the DFT code (80 atoms): 21 s on one H100.", "RPBE relaxation of a clean slab (80 atoms): 14 s on one H100.", "RPBE single point of a clean slab, with the search for lower states, in the DFT code (80 atoms): 22 s on one H100."]}